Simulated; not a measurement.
{"formula": "Sr2ZnGe2O7", "space_group": "P-42_1m", "property": "electric field gradients and quadrupole couplings", "method": {"name": "r²SCAN", "program": "dft", "known_error": "In our tests on 74 crystals, 83 quadrupole couplings of various elements lay typically 10% from the measured ones, and within 25% four times in five, though small ones can be far off."}, "notes": ["The gradients are for atoms at rest. Vzz is the tensor's principal value of largest size. A coupling is the size of eQVzz/h, for the isotope's tabulated quadrupole moment Q (Stone, IAEA, INDC(NDS)-0833, 2021). A site's number counts its element's sites in the structure's order.", "The remaining notes are on the crystal's structure and ground state.", "The gap in r²SCAN is typically 20 to 30% too narrow, by our tests."], "caution": "Some of these results are doubtful; see the notes after them.", "structure": {"cell": {"a": 8.153, "c": 5.33}, "sites": [["Sr", "4e", 0.1651, 0.6651, 0.4932], ["Zn", "2a", 0, 0, 0], ["Ge", "4e", 0.3569, 0.8569, 0.0474], ["O", "2c", 0, 0.5, 0.8199], ["O", "4e", 0.3616, 0.8616, 0.7245], ["O", "8f", 0.082, 0.1787, 0.7931]], "relaxed_in": "r²SCAN", "starting_structure": "a measured one from the Crystallography Open Database"}, "values": {"sites": {"Sr": {"Vzz_1e21_V_per_m2": -6.34, "asymmetry": 0.12, "isotope": "87Sr", "quadrupole_coupling_size_MHz": 46.8, "highest_NQR_line_MHz": 7.79}, "Zn": {"Vzz_1e21_V_per_m2": 2.1, "asymmetry": 0.0, "Vzz_axis": "along c", "isotope": "67Zn", "quadrupole_coupling_size_MHz": 6.2, "highest_NQR_line_MHz": 1.86}, "Ge": {"Vzz_1e21_V_per_m2": 9.28, "asymmetry": 0.81, "isotope": "73Ge", "quadrupole_coupling_size_MHz": 44.0, "highest_NQR_line_MHz": 6.93}, "O1": {"Vzz_1e21_V_per_m2": 8.54, "asymmetry": 0.57, "isotope": "17O", "quadrupole_coupling_size_MHz": 5.28, "highest_NQR_line_MHz": 1.5}, "O2": {"Vzz_1e21_V_per_m2": 9.83, "asymmetry": 0.04, "isotope": "17O", "quadrupole_coupling_size_MHz": 6.09, "highest_NQR_line_MHz": 1.83}, "O3": {"Vzz_1e21_V_per_m2": 7.93, "asymmetry": 0.46, "isotope": "17O", "quadrupole_coupling_size_MHz": 4.91, "highest_NQR_line_MHz": 1.42}}}, "ground_state": {"method": "r²SCAN", "program": "dft", "energy_above_hull_meV_per_atom": 0, "magnetic_order": "none"}, "notes_on_the_results": {"notes": ["Where the asymmetry is near 1, Vzz's sign and axis say little."]}, "run_times": {"this_property": ["r²SCAN single point with electric field gradients (24 atoms, 175 k-points): 32 s on 4 vCPUs (AMD EPYC)."]}}